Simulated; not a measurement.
{"formula": "La2Pd4PtGe3", "space_group": "P-4m2", "property": "orbital make-up of the electronic states", "method": {"name": "r²SCAN, with Löwdin's projections of the states", "program": "our DFT code", "known_error": "In our tests on 61 crystals, our DFT code and VASP agreed within 0.05 eV on a centre and 1 point on a share nine times in ten, but another choice of orbitals often changes a share by 10 to 60% of itself, and typically moves a centre by 0.1 eV, or by 0.3 for an early metal's d and 0.7 for a metal's p."}, "notes": ["Our DFT code projects the states on free atoms' orbitals, made orthogonal by Löwdin's method, and our own script averages over energy, so counts and shares are approximate.", "A shell's centre is the mean energy of the middle 80% of its filled states, over all its element's atoms, and its marks are the means around their 10% and 90% points. Its count includes its share of the bonds, so a formally empty shell has one too.", "Energies are from the Fermi level, and states are counted down to −12 eV, or −17 for La 5d, Ge 4s and Ge 4p. A shell may have gaps between its marks, so its centre is a mean and needn't be a level. Weight in a distant band can pull a mark far out, and the centre too.", "Densities of states are of both spins, and are converged to about 5%, except beside narrow peaks and in dips. Those at the Fermi level are averaged over about 0.1 eV, so beside a steep edge they take in its tail.", "The rest of the states lies in shells that aren't named, such as most elements' outer s, or in no orbital, as between the atoms. Most metals' empty p shells aren't projected on, so their neighbours' counts and shares take in part of that weight.", "The d shell of La is wide enough to take in part of the neighbours' states, so its weight in the filled states and at the Fermi level can be too high.", "The f shell of La is empty in the free atom, so its count is mixed in from other states, and its weight in the filled states and at the Fermi level depends much on the projection.", "These states are calculated without spin–orbit coupling, which would split Pt 5d."], "values": {"filled_shells": {"La 5d": {"electrons_per_atom": 2.0, "centre_eV": -2.65, "lower_mark_eV": -7.0, "upper_mark_eV": -0.3}, "La 4f": {"electrons_per_atom": 0.2, "centre_eV": -2.02, "lower_mark_eV": -4.7, "upper_mark_eV": -0.2}, "Pd 4d": {"electrons_per_atom": 9.2, "centre_eV": -3.53, "lower_mark_eV": -5.0, "upper_mark_eV": -1.7}, "Pt 5d": {"electrons_per_atom": 9.1, "centre_eV": -2.9, "lower_mark_eV": -4.7, "upper_mark_eV": -1.1}, "Ge 4s": {"electrons_per_atom": 1.4, "centre_eV": -8.9, "lower_mark_eV": -9.9, "upper_mark_eV": -2.9}, "Ge 4p": {"electrons_per_atom": 2.8, "centre_eV": -3.21, "lower_mark_eV": -5.3, "upper_mark_eV": -0.5}}, "states_at_the_fermi_level_per_eV_per_atom": 0.55, "mean_states_per_eV_per_atom_in_ranges_from_the_fermi_level": {"−1.5 to 0 eV": 0.61, "−0.3 to 0 eV": 0.55, "0 to 0.3 eV": 0.5, "0 to 1.5 eV": 0.49}, "shares_at_the_fermi_level_percent": {"Ge 4p": 33, "La 5d": 23, "Pd 4d": 22, "Pt 5d": 7, "La 4f": 3, "Ge 4s": 3, "the rest": 9}, "states_at_the_fermi_level_per_eV_per_atom_of_its_element": {"La 5d": 0.62, "La 4f": 0.093, "Pd 4d": 0.3, "Pt 5d": 0.41, "Ge 4s": 0.049, "Ge 4p": 0.61}}, "structure": {"cell": {"a": 4.293, "c": 10.617}, "sites": [["La", "2g", 0, 0.5, 0.2639], ["Pd", "1a", 0, 0, 0], ["Pd", "1b", 0.5, 0.5, 0], ["Pd", "2g", 0, 0.5, 0.6489], ["Pt", "1c", 0.5, 0.5, 0.5], ["Ge", "1d", 0, 0, 0.5], ["Ge", "2g", 0, 0.5, 0.878]], "relaxed_in": "r²SCAN", "starting_structure": "a calculated one from the Alexandria database"}, "ground_state": {"method": "r²SCAN", "program": "our DFT code", "energy_above_hull_meV_per_atom": 91, "magnetic_order": "none"}, "notes_on_the_results": {"notes": ["Within 1.5 eV of the Fermi level the density of states, per eV and atom and averaged over about 0.1 eV, is highest (0.77) at −1.30 eV. Within 1.5 eV of the Fermi level it is lowest (0.34) at +1.25 eV."]}, "run_times": {"this_property": ["Our DFT code, r²SCAN single point with density of states (10 atoms, 256 k-points, 1,575-point k-mesh for the density of states): 54 s on 16 vCPUs (Intel Xeon)."]}}